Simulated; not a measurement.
{"formula": "V2Ni6Cu", "space_group": "P4_2/mnm", "property": "optical response and colour of a metal", "method": {"name": "r²SCAN", "program": "dft", "known_error": "In our tests on 21 metals, its reflectance near 633 nm missed the measured one by 4 percentage points in the median, but by 19 to 28 in copper, TiN and AuAl₂, and in an earlier test by 38 in VN."}, "notes": ["The spectrum is that of independent particles, without local fields or spin–orbit coupling. The free electrons' damping isn't calculated, but taken as 0.1 eV. The transitions between bands are smeared by 0.1 eV, and their lifetimes, which would smooth peaks and dips, are left out.", "A reflectance is a flat surface's at normal incidence, and the colour is that of its mirror reflection in daylight. They and ε are means over polarisations. The film is free-standing and has that mean ε, and the sunlight is AM1.5G. The sphere is far smaller than the wavelength, and a value for a range is a mean over photon energy.", "The lowest plasmon is taken as the first energy at which ε₁ rises through zero with an ε₂ under 2, or under 5 if that zero is sharp. The strongest peak of energy loss can lie far higher. Over 8 eV ε₁ often grazes zero, so the plasmon can be many eV wide, and another zero could have counted. Its energy hasn't been tested against measurement."], "values": {"unscreened_plasma_energy_of_free_electrons_eV": 2.48, "least_unscreened_plasma_energy_over_polarisations_eV": 2.36, "polarisation_of_plasmon_and_onset": "along c", "lowest_plasmon_eV": 12.78, "interband_onset_eV": null, "reflectance_percent": {"450 nm": 69, "550 nm": 68, "633 nm": 63, "650 nm": 63}, "permittivity_at_633_nm": {"ε1": 5.4, "ε2": 42}, "interband_ε2": {"0.5 eV": 57, "0.75 eV": 56, "1 eV": 55, "1.25 eV": 51, "1.5 eV": 46, "2 eV": 43, "3 eV": 21, "5 eV": 6.0}, "colour_CIELAB": {"L*": 86, "a*": -2, "b*": -1, "C*": 3}, "sunlight_absorbed_by_an_opaque_piece_percent": 34, "daylight_through_a_10_nm_film_percent": 9, "width_of_hyperbolic_range_eV": 0.0, "absorption_of_a_small_sphere_in_water_um2_per_um3": {"400 to 700 nm": 7.7, "700 to 1350 nm": 2.7}, "mean_interband_ε2_from_800_to_2500_nm": 52}, "structure": {"cell": {"a": 7.491, "c": 3.511}, "sites": [["V", "4f", 0.3225, 0.3225, 0], ["Ni", "4g", 0.3385, 0.6615, 0], ["Ni", "8i", 0.0051, 0.6684, 0], ["Cu", "2a", 0, 0, 0]], "relaxed_in": "r²SCAN", "starting_structure": "a calculated one from the Alexandria database"}, "ground_state": {"method": "r²SCAN", "program": "dft", "energy_above_hull_meV_per_atom": 53, "magnetic_order": "none"}, "notes_on_the_results": {"notes": ["The free electrons' plasma energy is 2.48 eV (2.4 across c and 2.7 along c). The plasmon is given for light polarised along c, where the crystal conducts best. That polarisation's ε₁ first rises through zero at 0.47 eV, but with an ε₂ of 58 that is too damped to count as a plasmon. The lowest zero that is sharp, or has little loss, is the plasmon at 12.78 eV.", "Up to 8 eV, the mean ε₂ of the transitions between bands has a local peak of 5.7 at 6.9 eV. For light polarised along c, the ε₂ of the transitions between bands is already over 1 at 0.3 eV, the lowest energy that is looked at, so no onset is given. A clear window, in which it stays under 1 just above the plasmon, is looked for only where the plasmon lies under 5 eV.", "At 633 nm, depending on the polarisation, it reflects 63% across c and 65% along c, a contrast of 2 points.", "The absorption of a small sphere of it in water has no strong, clear peak between 0.5 and 5 eV, but rises to 79 μm² per μm³ by 5 eV. The sphere's plasmon needs ε₁ near −3.5 and a small ε₂.", "From 6.60 eV to 6.84 eV, ε₁ is negative for one polarisation and positive for another, and that is the widest of several such stretches. But to count as hyperbolic it has to be larger in size than ε₂ in both, and no such range is 0.05 eV wide. Within that stretch it comes nearest at 6.72 eV, where ε is −0.42 + 5.7i across c and 0.34 + 4.6i along c."]}, "run_times": {"this_property": ["r²SCAN single point with independent-particle optics (18 atoms, 300 k-points, 150-point k-mesh for the optics, 301 bands, k·p interpolation between the k-points): 5.5 min on 4 vCPUs (Intel Xeon)."]}}